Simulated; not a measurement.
{"formula": "Ni", "space_group": "Fm-3m", "property": "the elastic constants, and the bulk, shear and Young's moduli, in HSE06+D3", "method": {"name": "small strains in HSE06, starting from the crystal as relaxed in HSE06+D3", "program": "dft", "run_in": "HSE06+D3", "in_general": "The crystal is relaxed in HSE06, with D3 dispersion if its ground state is in HSE06+D3 or has layers, chains or molecules, and strained slightly along each independent direction, in its magnetic order. Each cell's atoms are relaxed on a coarse k-mesh, and r²SCAN's change of stress on a fine one corrects for that, except in magnetic, correlated or nearly gapless insulators. The moduli are Hill's means at 0 K. The DFT code relaxes the crystal and each strained cell's atoms, and gives the stresses. Our own scripts combine them and fit the constants."}, "caution": "Some of these results are doubtful; see the notes after them.", "values": {"bulk_modulus_in_HSE06+D3_in_GPa": null, "shear_modulus_in_HSE06+D3_in_GPa": null, "Young's_modulus_in_HSE06+D3_in_GPa": null}, "structure": {"cell": {"a": 3.453}, "sites": [["Ni", "4a", 0, 0, 0]], "relaxed_in": "HSE06+D3", "starting_structure": "a measured one from the Crystallography Open Database"}, "notes_on_the_results": {"notes": ["There are no reliable elastic constants in HSE06+D3. A strained cell lies 11.9 meV per atom lower than it would if its stress were linear in the strain, so the stresses give no reliable elastic constants. That can happen where a strain lets an open shell's orbitals or spins settle into another state, or where the crystal is near an instability.", "A linear fit to the stresses all the same gives, in GPa, C₁₁ = 227, C₁₂ = 175, C₄₄ = 130 (atoms relaxed under strains of about 2%). Hill's mean of those gives a bulk modulus of 192 GPa and a shear modulus of 69.0 GPa. These numbers may be far off, and don't count as results."]}, "run_times": {"this_calculation": ["r²SCAN+rVV10 relaxation in a fixed cell for the elastic constants (1 atom, 33×33×33 k-mesh, spin-polarised, 1 step): 18 s on 4 vCPUs (Intel Xeon).", "r²SCAN+rVV10 relaxation in a fixed cell for the elastic constants, 2 runs (1 atom, 33×33×33 k-mesh, spin-polarised, 1 step): 24 to 42 s each on 16 vCPUs (AMD EPYC).", "HSE06+D3 relaxation in a fixed cell for the elastic constants, 3 runs (1 atom, 16×16×16 k-mesh, spin-polarised, 1 step): 80 s to 4.0 min each on 16 vCPUs (AMD EPYC), summing to 8.8 min.", "r²SCAN+rVV10 single point for the elastic constants, 8 runs (1 atom, spin-polarised): from 4 s (16×16×16 k-mesh) to 85 s (33×33×33 k-mesh) on 4 vCPUs (Intel Xeon), summing to 3.9 min.", "HSE06+D3 single point for the elastic constants, 2 runs (1 atom, 18×18×18 k-mesh, spin-polarised): 7.0 to 7.6 min each on 16 vCPUs.", "Together these used 6.8 vCPU-hours."]}}